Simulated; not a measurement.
{"formula": "Mn6(PO4)4·H2O", "space_group": "Cc", "property": "relaxed structure and formation energy", "method": {"name": "r²SCAN+U (U = 1.7 eV on Mn)", "program": "dft", "known_error": "On oxides and halides with a U in our tests, it missed measured formation enthalpies by 0.03 eV per atom and volumes by 1% on average. Its competing phases and elements may have used any of our builds. Put on one zero, their energies agreed within 0.13 meV per atom in nine of ten, but about one magnetic run in fifty ended in another state."}, "notes": ["The hull is built from a list of measured and predicted phases of these elements, in the same method. Most of those were relaxed by a learned potential and then loosely by DFT, which in a few left the potential's cell as it was.", "The energies of the metals with a U, and of O₂, F₂ and Cl₂, each have a shift that is fitted to measured formation enthalpies.", "A label such as Mn1 counts that element's sites, in the structure's order.", "The formation energy is relative to Mn's fitted energy, H₂ molecules, black P (measured enthalpies usually start from red P or else from white P, which lies higher) and O₂'s fitted energy.", "Our list of phases has no other structure of this formula, so none was compared.", "In our tests on oxides of divalent Mn or Ni, the gap in r²SCAN with a U was mostly too narrow, by up to 1.8 eV.", "r²SCAN+U can choose the wrong magnetic order, or give one to a crystal that really has none."], "structure": {"cell": {"a": 9.341, "b": 17.477, "c": 8.159, "beta": 92.68}, "sites": [["Mn", "4a", 0, 0.0841, 0], ["Mn", "4a", 0.03, 0.4147, 0.0353], ["Mn", "4a", 0.2089, 0.1194, 0.3592], ["Mn", "4a", 0.2546, 0.2976, 0.586], ["Mn", "4a", 0.2946, 0.1877, 0.9322], ["Mn", "4a", 0.3569, 0.3724, 0.1222], ["H", "4a", 0.027, 0.4228, 0.3873], ["H", "4a", 0.5106, 0.0749, 0.0751], ["P", "4a", 0.0792, 0.2546, 0.234], ["P", "4a", 0.1769, 0.0506, 0.6697], ["P", "4a", 0.2515, 0.4687, 0.7699], ["P", "4a", 0.4724, 0.2396, 0.2882], ["O", "4a", 0.0589, 0.0835, 0.5496], ["O", "4a", 0.1011, 0.4972, 0.7115], ["O", "4a", 0.1254, 0.1855, 0.1291], ["O", "4a", 0.1369, 0.2587, 0.7881], ["O", "4a", 0.1385, 0.3307, 0.1724], ["O", "4a", 0.1424, 0.2356, 0.407], ["O", "4a", 0.149, 0.0355, 0.1883], ["O", "4a", 0.1774, 0.0893, 0.8389], ["O", "4a", 0.2333, 0.4256, 0.9327], ["O", "4a", 0.3126, 0.412, 0.644], ["O", "4a", 0.3175, 0.0657, 0.584], ["O", "4a", 0.3564, 0.464, 0.2969], ["O", "4a", 0.407, 0.2531, 0.1134], ["O", "4a", 0.4148, 0.2393, 0.7353], ["O", "4a", 0.4156, 0.3072, 0.3901], ["O", "4a", 0.4248, 0.1609, 0.3524], ["O", "4a", 0.4899, 0.1064, 0.9775]], "relaxed_in": "r²SCAN+U (U = 1.7 eV on Mn)", "before_relaxation": {"source": "a measured one from the Crystallography Open Database", "space_group": "Cc", "cell": {"a": 9.31, "b": 17.414, "c": 8.161, "beta": 92.58}, "sites": [["Mn", "4a", 0, 0.0822, 0], ["Mn", "4a", 0.0307, 0.4151, 0.0355], ["Mn", "4a", 0.2093, 0.1199, 0.3595], ["Mn", "4a", 0.2578, 0.297, 0.586], ["Mn", "4a", 0.2926, 0.1884, 0.9328], ["Mn", "4a", 0.3574, 0.3727, 0.1231], ["H", "4a", 0.0163, 0.423, 0.3874], ["H", "4a", 0.4473, 0.079, 0.0514], ["P", "4a", 0.0793, 0.255, 0.2353], ["P", "4a", 0.1777, 0.0504, 0.6693], ["P", "4a", 0.252, 0.468, 0.7698], ["P", "4a", 0.4729, 0.2397, 0.2873], ["O", "4a", 0.0589, 0.0816, 0.5488], ["O", "4a", 0.1017, 0.4963, 0.7108], ["O", "4a", 0.1249, 0.1855, 0.131], ["O", "4a", 0.1369, 0.2589, 0.7864], ["O", "4a", 0.1384, 0.3312, 0.1736], ["O", "4a", 0.1423, 0.236, 0.4082], ["O", "4a", 0.1524, 0.0361, 0.1875], ["O", "4a", 0.1751, 0.0894, 0.8378], ["O", "4a", 0.2342, 0.4248, 0.9328], ["O", "4a", 0.3135, 0.4114, 0.6432], ["O", "4a", 0.3173, 0.067, 0.5844], ["O", "4a", 0.3564, 0.4648, 0.2966], ["O", "4a", 0.4069, 0.2534, 0.113], ["O", "4a", 0.415, 0.2388, 0.7372], ["O", "4a", 0.4168, 0.3075, 0.389], ["O", "4a", 0.4246, 0.1614, 0.3524], ["O", "4a", 0.4838, 0.1054, 0.9777]]}}, "values": {"formation_energy_eV_per_atom": -2.297, "energy_above_hull_meV_per_atom": 0, "band_gap_eV": 3.62, "gap_is_direct": false, "least_direct_gap_eV": 3.69, "density_g_per_cm3": 3.63, "volume_Å3_per_atom": 11.47, "magnetic_order": "antiferromagnetic", "kind_of_order_is_decided_in_this_method": true, "net_moment_μB_per_formula_unit": 0.0, "dimensions_of_bonding": 3, "is_polar": true, "nearest_neighbours_Å": {"H–O": 0.97, "P–O": 1.53, "Mn–O": 2.06}, "neighbours": {"Mn1, Mn3 and Mn5": "6 O at 2.08 to 2.35 Å", "Mn2 and Mn4": "5 O at 2.06 to 2.25 Å", "Mn6": "6 O (5 at 2.10 to 2.22 and 1 at 2.50 Å)", "H1": "1 O at 0.97 Å, facing 1 O at 2.14 Å (O–H···O 171°)", "H2": "1 O at 0.98 Å, facing 1 O at 1.86 Å (O–H···O 159°)", "P1, P2, P3 and P4": "4 O at 1.53 to 1.55 Å", "O1, O4, O5, O6, O7, O8, O9, O10, O11, O12, O13, O14 and O16": "1 P at 1.53 to 1.55 Å and 2 Mn at 2.06 to 2.26 Å", "O2": "1 P at 1.55 Å and 1 Mn at 2.19 Å (P–O–Mn 132°)", "O3 and O15": "1 P at 1.55 Å and 3 Mn at 2.23 to 2.50 Å", "O17": "2 H at 0.97 and 0.98 Å (105° apart) and 1 Mn at 2.33 Å"}, "shortest_distances_of_other_pairs_Å": {"Mn–Mn": 3.19}, "lowest_mixture_of_other_formulas": [{"formula": "Mn3(PO4)2", "space_group": "P2_1/c", "share_of_atoms": 0.672, "formation_energy_eV_per_atom": -2.431, "structure_is_from": "the Materials Project"}, {"formula": "Mn5(HPO4)2(PO4)2·4H2O", "space_group": "C2/c", "share_of_atoms": 0.224, "formation_energy_eV_per_atom": -1.94, "structure_is_from": "the Materials Project"}, {"formula": "Mn2(PO4)(OH)", "space_group": "P-1", "share_of_atoms": 0.103, "formation_energy_eV_per_atom": -2.179, "structure_is_by_analogy": true}], "energy_above_that_mixture_meV_per_atom": -2}, "measured": ["Measured at an unlisted temperature: a = 9.342 Å, b = 17.437 Å, c = 8.152 Å and β = 92.62° (Zeitschrift für Naturforschung B 57, 187, 2002; COD 7222539). The relaxed volume is 0.3% larger. In the measured cell, the relaxed fractional coordinates put every atom but H within 0.08 Å of its measured place, and every H within 0.30 Å. A measured place of H is often rough, above all where it was found with X-rays, which hardly see H and put it too near the atom that it is bonded to.", "The calculation began from the structure of COD 1539967 (Doklady Akad. Nauk 393, 197, 2003).", "Measured: volume 11.39 Å³/atom (diffraction).", "Measured: volume 11.43 Å³/atom (diffraction)."], "notes_on_the_results": {"notes": ["DFT reaches this structure both by itself and after a learned potential has taken the relaxation's first steps. No distortion of lower symmetry was looked for, except any that an order of spins or orbitals brings, so the crystal may be unstable against one.", "Through its 5 to 6 O, each Mn shares edges with 2 to 4 Mn and 0 to 2 P, and corners with 0 to 3 Mn (Mn–O–Mn 111 to 133°) and 2 to 6 P. Through their 4 O, P1 and P4 each share an edge with 1 Mn, and corners with 7 Mn. Through its 4 O, P2 shares an edge with 1 Mn, and corners with 6 Mn. Through its 4 O, P3 shares corners with 7 Mn.", "The relaxed crystal is itself among the listed phases, one from the Materials Project, and the Materials Project or the COD lists a sample in its space group.", "Occupations of the d shells' natural orbitals, out of 1 for each spin, with U = 1.7 eV on Mn: Mn1, majority 1.00 × 3, 0.99 × 2 and minority 0.08, 0.06, 0.03, 0.02 × 2; Mn2, majority 1.00 × 3, 0.99, 0.98 and minority 0.09, 0.07, 0.03 × 2, 0.02; Mn3, majority 1.00 × 3, 0.99 × 2 and minority 0.08, 0.07, 0.04, 0.03, 0.02; Mn4, majority 1.00 × 2, 0.99 × 3 and minority 0.08, 0.06, 0.04, 0.03, 0.02. Other sites are left out.", "The band gap is indirect, from the zone-boundary point k = (0, 1, 0.5) to Γ. The least direct gap lies at Γ. Here k is in the reciprocal axes of the conventional cell."]}, "run_times": {"relaxation_and_ground_state": ["The learned potential PET-OMat, first guess at the structure, which DFT may not use (58 atoms): 19 s on 4 vCPUs (AMD EPYC).", "r²SCAN+U single point, 65 runs (spin-polarised): from 10 s (58 atoms, 12 k-points, light settings) to 4.1 min (116 atoms, 32 k-points) on 16 vCPUs, summing to 30 min.", "r²SCAN+U relaxation, 2 runs (58 atoms, spin-polarised, 7 steps): 39 s (16 k-points) and 41 s (12 k-points) on 16 vCPUs (AMD EPYC).", "r²SCAN+U single point with band energies, 2 runs (58 atoms, 64 k-points, spin-polarised): 2.8 min (bands at 60 k-points) and 3.4 min (bands at 94 k-points) on 16 vCPUs (AMD EPYC).", "Together these used 9.9 vCPU-hours."]}}